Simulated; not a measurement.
{"property": "capture of carriers at a defect's level", "host": "β-Si₃N₄", "formula": "Si3N4", "space_group": "P6_3/m", "defect": "C on a site of Si next to Ti on a site of Si", "symbol": "C_Si–Ti_Si", "level": "(-1/-2)", "method": "Every value is calculated by DFT, and not measured, in our plane-wave PAW DFT code. Each is under its method's name: the screened hybrid HSE06; DD-r²SCAN, which is r²SCAN with a share of 1/ε∞ = 0.248 of unscreened exact exchange; the middle-range hybrid HISS; or plain r²SCAN, whose gap is too narrow. The cell has 168 sites, on r²SCAN's lattice, with one mean-value k-point and smooth cutoffs centred on 480 eV (HSE06 and HISS) and 510 eV (DD-r²SCAN and r²SCAN). Each charge's start came from a search of many sites, shapes and spins in r²SCAN and HSE06, on an earlier build. HSE06 relaxed those starts. To find two states that a downhill path joins, one charge's structure is then given the other charge and relaxed. Each method relaxed both states at those spins, and followed each along the line through the minima, with closed shells kept unpolarised. Lower electronic states were searched for at both minima's structures, and not at the other points. The points take a looser SCF tolerance than the default, which moved a test's energy by under 0.2 meV. Where the carrier leaves its orbital on the defect, the difference of the two curves is extended as a straight line. Levels have Kumagai and Oba's correction (Phys. Rev. B 89, 195205), and count from that method's own band edges. The ions beyond the cell are added, as a second vibration that a point charge displaces, to the relaxation energies, Huang–Rhys factors, light, barriers and cross-sections. Cross-sections follow Alkauskas, Yan and Van de Walle (Phys. Rev. B 90, 075202), on each method's anharmonic curves. All take HSE06's electron–phonon coupling with the bands within 26 meV of the edge, uncorrected for the cell's charge, and a point charge's Sommerfeld factor at HSE06's harmonic mean mass. That analysis is by our own code. There is no spin–orbit coupling, dispersion term, vibrational entropy or narrowing of the gap by vibrations.", "lab_check": {"result": "This kind missed most of the marks that were set before it was compared with measurements. Only its levels passed. The figures are HSE06's, mostly for Si, Ge and GaN, and no gate oxide or silicon nitride was checked.", "levels": "Passed in HSE06 and DD-r²SCAN, and missed in the other two. 55 of 57 were found, and missed by 0.13 eV on average (10% of the gap), and by up to 0.67. DD-r²SCAN's missed by 0.13, HISS's by 0.18 and r²SCAN's by 0.28. Differences within a host missed by 0.14 eV, which is 90% of their mean size, though those over 0.2 eV had the right sign in 93% of pairs. The only three in oxides (Ga₂O₃ and ZnO) were all about 0.4 eV too shallow (34 to 71% of their depth). HSE06's gaps of GaN and AlN are 8% too narrow, and the other hybrids' 5 to 16% too wide. Oxides' gaps may be further off.", "relaxation_energies": "Missed. 20 were too large by 0.17 eV on average (53% of the measured mean), as an offset and not a factor, and the other hybrids' were larger still. In GaN about 0.07 eV of that comes from how the measured ones are defined. Changes within a host were good to 28%, and those over 0.1 eV had the right sign in 96% of pairs. Ten phonon energies were 37% too low, largely as they leave out the ions beyond the cell.", "light": "Missed. All 16 energies were too low, by 0.45 eV on average (17%; DD-r²SCAN's missed by 12% and HISS's by 11%) and by up to 1.3 in ZnO, though changes over 0.2 eV within a host all had the right sign. Ten widths in GaN were within 11% on average, but their order was unreliable.", "cross_sections": "Missed badly. 30 of 44 got a value. The 16 that release under three times their relaxation energy were off by a median factor of 10, and by up to 10⁵. The other 14 were off by a median factor of about 6,000, and by up to 10¹⁰ or more, nearly all too low, as were all 7 at attractive centres.", "barriers": "Missed. The cross-sections' own had a value for only 11, which missed by 0.02 eV on average, or as much as their size. Of the 16 classical barriers on the curves, 8 were under 0.1 eV, and the rest were 0.12 to 2.3 eV. So a high barrier or a small cross-section here doesn't show that the real capture is slow."}, "known_error": "A random sample, of 69 levels of 25 defects, was repeated in HSE06 in a cell about twice as large, at one k-point. In gaps over 2 eV the levels moved by 0.3% of the gap on average, the relaxation energies by 1.5% of their mean and the barriers by 5% of theirs. In narrower gaps those were 1.3%, 7% and 27%, the last mostly in a few cases. Cross-sections typically moved under twofold, but at worst by over 10⁵ (in Ge). By the later, fuller set of those repeats, about one in nine distances between the minima, and one in seven Huang–Rhys factors, moved by 10% or more. Searching 26 crossings in all coordinates changed their barriers by about 20% of their mean, and lowered 5 by over 0.1 eV. In a small cell, VASP's HSE06 repeated 172 sums of the two relaxation energies to 0.3% of their mean in the wider gaps, and to 0.5% in the narrower. In one more it ended in another electronic state, and was 55% higher. A barrier that rests on an extended curve is rough. Searching 61 defects again, with three times the random moves, found a lower state at 7 of their 183 stable charges (4%).", "definitions": "Q is the mass-weighted distance along the straight line from the higher charge's minimum (x = 0) to the lower's (x = 1). A charge's relaxation energy is its energy at the other's structure above its own minimum. Its phonon energy is from the cell's curvature along Q about that minimum, and its Huang–Rhys factor counts the phonons in its relaxation. A barrier on the curves is the least classical energy at which the two states meet, with the carrier at its band's edge. Tunnelling or a crossing off the line can make a real activation energy far lower, and a repulsive centre's field adds to it. Marcus's is (released − λ)²/4λ, for the mean relaxation energy λ, where the two are within twofold. A capture is inverted if it releases more than the final charge's relaxation energy. Light's energies are vertical ones, between the level and that band's edge. They're given where they lie in the gap and both charges keep the carrier on the defect, and don't show that it glows. A width is at half height, for a Gaussian. It takes one vibration along the line for all those in the cell, and so is narrower than they would give wherever soft and stiff ones both take part. A cross-section is for direct capture by many phonons alone, into one final structure, and is the coefficient over √(3kT/m), with the density-of-states mass. It leaves out capture through excited or hydrogen-like states, other vibrations, Auger capture and light, so a real one can be far larger. The carrier is taken to be in its band, though many oxides trap holes by themselves. A host's atom between the sites, with an empty site beside it, has sometimes just swung aside by about 1 Å, with its bonds whole. A small v is a vacancy.", "notes_with_values_in_HSE06_unless_they_name_another_method": ["Some of these results are doubtful; see the notes after them."], "band_gap_eV": {"HSE06": 5.77, "DD-r²SCAN": 6.95, "HISS": 6.62, "r²SCAN": 4.99}, "level_above_valence_band_eV": {"HSE06": 3.34, "DD-r²SCAN": 3.94, "HISS": 4.78, "r²SCAN": 2.8}, "distance_between_the_minima_u½Å": {"HSE06": 1.97, "DD-r²SCAN": 1.95, "HISS": 4.5, "r²SCAN": 2.01}, "longest_move_of_an_atom_Å": {"HSE06": 0.32, "DD-r²SCAN": 0.31, "HISS": 0.85, "r²SCAN": 0.34}, "part_of_each_relaxation_energy_from_ions_beyond_the_cell_eV": 0.21, "states": [{"charge": -1, "net_spin_μB": 1, "structure_in_HSE06": "One C lies 0.48 Å from a 4-fold site of Si, with 3 N at 1.38 to 1.47 Å. One Ti lies on a 4-fold site of Si, with 4 N at 1.89 to 1.93 Å. Those two atoms are 2.60 Å apart.", "relaxation_energy_eV": {"HSE06": 1.34, "DD-r²SCAN": 1.42, "HISS": 2.37, "r²SCAN": 1.31}, "phonon_energy_meV": {"HSE06": 43, "DD-r²SCAN": 45, "HISS": 87, "r²SCAN": 42}, "Huang_Rhys_factor": {"HSE06": 28.0, "DD-r²SCAN": 29.0, "HISS": 26.0, "r²SCAN": 28.0}}, {"charge": -2, "net_spin_μB": 0, "structure_in_HSE06": "One C lies 0.79 Å from a 4-fold site of Si, with 3 N at 1.41 to 1.52 Å and 1 Ti at 2.19 Å. One Ti lies 0.35 Å from a 4-fold site of Si, with 4 N at 1.90 to 2.03 Å and 1 C at 2.19 Å. Those two atoms are 2.19 Å apart.", "relaxation_energy_eV": {"HSE06": 1.36, "DD-r²SCAN": 1.4, "HISS": 2.41, "r²SCAN": 1.33}, "phonon_energy_meV": {"HSE06": 64, "DD-r²SCAN": 66, "HISS": 62, "r²SCAN": 65}, "Huang_Rhys_factor": {"HSE06": 19.0, "DD-r²SCAN": 20.0, "HISS": 37.0, "r²SCAN": 19.0}}], "electron_capture": {"reaction": "C_Si–Ti_Si(-1) + e⁻ → C_Si–Ti_Si(-2)", "centre": "repulsive", "energy_released_eV": {"HSE06": 2.43, "DD-r²SCAN": 3.01, "HISS": 1.85, "r²SCAN": 2.18}, "barrier_rests_on_an_extended_curve_in": "HISS", "Marcus's_barrier_eV": {"HSE06": 0.21, "DD-r²SCAN": 0.45, "HISS": 0.03, "r²SCAN": 0.14}, "emitted_light_eV": {"HSE06": 1.07, "DD-r²SCAN": 1.61, "r²SCAN": 0.85}, "its_width_at_0_K_eV": {"HSE06": 0.6, "DD-r²SCAN": 0.61, "r²SCAN": 0.57}, "absorbed_light_that_frees_the_carrier_eV": {"HSE06": 3.77, "DD-r²SCAN": 4.44, "HISS": 4.22, "r²SCAN": 3.49}, "doubts_on_the_cross_section": "With the coupling at C_Si–Ti_Si(-1) instead, HSE06 gives 3.1e-20 cm².", "direct_multiphonon_cross_section_at_300_K_cm²": {"HSE06": 3.3e-19, "DD-r²SCAN": 5.4e-22, "r²SCAN": 1.8e-18}, "its_range_among_the_hybrids_in_decades": 2.8, "in_HSE06": {"coupling_eV_per_u½Å": 0.1, "coupling_taken_at": "C_Si–Ti_Si(-2)", "Sommerfeld_factor_at_300_K": 0.0019, "coefficient_at_300_K_cm³_per_s": 4.6e-12, "cross_section_cm²": {"150 K": 2.7e-20, "450 K": 1.6e-18}, "its_activation_energy_near_300_K_eV": 0.1}}, "hole_capture": {"reaction": "C_Si–Ti_Si(-2) + h⁺ → C_Si–Ti_Si(-1)", "centre": "attractive", "energy_released_eV": {"HSE06": 3.34, "DD-r²SCAN": 3.94, "HISS": 4.78, "r²SCAN": 2.8}, "barrier_rests_on_an_extended_curve_in": "HSE06, DD-r²SCAN, HISS and r²SCAN", "Marcus's_barrier_eV": {"HSE06": 0.74, "DD-r²SCAN": 1.13, "HISS": 0.6, "r²SCAN": 0.42}, "emitted_light_eV": {"HSE06": 2.0, "DD-r²SCAN": 2.52, "HISS": 2.41, "r²SCAN": 1.49}, "its_width_at_0_K_eV": {"HSE06": 0.7, "DD-r²SCAN": 0.73, "HISS": 0.61, "r²SCAN": 0.67}, "absorbed_light_that_frees_the_carrier_eV": {"HSE06": 4.7, "DD-r²SCAN": 5.34, "r²SCAN": 4.13}, "doubts_on_the_cross_section": "An attractive centre often captures much faster through its hydrogen-like states.", "direct_multiphonon_cross_section_at_300_K_cm²": {"HSE06": 1.4e-20, "DD-r²SCAN": 5.8e-23, "r²SCAN": 6e-18}, "its_range_among_the_hybrids_in_decades": 2.4, "in_HSE06": {"coupling_eV_per_u½Å": 0.012, "coupling_taken_at": "C_Si–Ti_Si(-1)", "Sommerfeld_factor_at_300_K": 41.0, "coefficient_at_300_K_cm³_per_s": 1.6e-13, "cross_section_cm²": {"150 K": 1.5e-20, "450 K": 2.5e-20}, "its_activation_energy_near_300_K_eV": 0.02}}, "agreement_between_methods": {"the_level_lies": {"in the gap's upper half": "HSE06, DD-r²SCAN, HISS and r²SCAN"}, "the_lower_barrier_on_the_curves_is": {"the electron's": "HSE06, DD-r²SCAN, HISS and r²SCAN"}, "the_electron's_capture_is": {"inverted": "HSE06, DD-r²SCAN and r²SCAN", "not inverted": "HISS"}, "the_hole's_capture_is": {"inverted": "HSE06, DD-r²SCAN, HISS and r²SCAN"}, "range_of_λ_among_the_hybrids_as_percent_of_its_mean": 61}, "atoms_in_HSE06": {"orbital_that_takes_the_carrier": "By Löwdin's projections at x = 0.5 and one k-point, which can make like atoms differ, it has 32% on C1 (mostly p), 31% on Ti1 (mostly d) and 6% on N2 (mostly p), and 1% on the half of the atoms that is furthest from the defect.", "bonds_and_near_distances_that_change_most_Å_from_-1_to_-2": ["C1–Ti1 2.601 → 2.190", "N7–Ti1 2.907 → 2.773", "N6–Ti1 1.925 → 2.027", "N2–C1 1.421 → 1.508", "Si1–N1 1.746 → 1.689", "N3–Si2 1.791 → 1.744"], "columns": "atom | place at x = 0, in Å from the defect's middle | move to x = 1, in Å | moments at x = 0 and 1, in μB | Bader charges likewise", "nearest_atoms": ["C1 | 1.02 0.60 0.54 | -0.12 -0.16 -0.25 | 0.26 0.00 | 1.23 0.75", "Ti1 | -1.02 -0.60 -0.54 | 0.17 -0.01 0.02 | 0.38 0.00 | 2.04 2.03", "N1 | -0.14 0.06 1.04 | -0.06 0.09 0.07 | 0.03 0.00 | -1.73 -1.74", "N2 | 2.25 -0.07 0.78 | -0.02 -0.04 -0.04 | 0.05 0.00 | -1.88 -1.93", "N3 | 0.99 1.66 -0.48 | -0.01 0.06 -0.04 | 0.04 0.00 | -1.89 -1.95", "N4 | -0.29 -0.11 -2.22 | 0.00 0.00 -0.05 | 0.02 0.00 | -2.19 -2.21", "N5 | -1.42 -2.46 -0.57 | 0.02 0.00 0.01 | 0.00 0.00 | -2.18 -2.21", "N6 | -2.79 0.16 -0.55 | 0.06 -0.01 0.00 | 0.00 0.00 | -2.18 -2.23", "N7 | 1.32 -2.32 -0.56 | -0.01 -0.02 -0.01 | 0.00 0.00 | -2.39 -2.39", "Si1 | -1.07 -0.52 2.40 | -0.01 0.03 0.00 | 0.02 0.00 | 3.18 3.19", "Si2 | 0.80 3.44 -0.45 | 0.01 0.01 0.00 | 0.02 0.00 | 3.16 3.17"]}, "curves_in_HSE06": {"columns": "x | Q in u½Å | the cell's energy in eV above its own minimum, of C_Si–Ti_Si(-1) | of C_Si–Ti_Si(-2). Brackets mark a point that the curve leaves out, as one charge's electrons are changing their state there or before it, and a dash one that wasn't obtained.", "points": ["-1.61 | -3.17 | 2.615 | (5.473)", "-1.20 | -2.37 | 1.408 | 3.960", "-0.82 | -1.61 | 0.625 | 2.833", "-0.40 | -0.78 | 0.137 | 1.880", "0.00 | 0.00 | 0.000 | 1.150", "0.25 | 0.49 | 0.055 | 0.736", "0.50 | 0.99 | 0.234 | 0.374", "0.75 | 1.48 | 0.578 | 0.107", "1.00 | 1.97 | 1.134 | 0.000", "1.30 | 2.56 | 2.087 | 0.194", "1.51 | 2.98 | (2.832) | 0.629", "1.74 | 3.43 | – | 1.427", "1.96 | 3.87 | – | 2.626"]}, "host_crystal": {"primitive_cell_Å": ["0.0000 0.0000 -2.9061", "3.8027 -6.5865 0.0000", "-7.6055 0.0000 0.0000"], "supercell_matrix": [[0, 2, 1], [0, 1, -1], [-4, -1, 0]], "nearest_image_Å": 13.2, "means_over_directions_in_r²SCAN": {"optical_permittivity": 4.02, "static_permittivity": 7.75, "mean_longitudinal_optical_phonon_meV": 130}, "masses_of_one_band_and_valley_in_HSE06": {"electron": {"density_of_states": 0.71, "harmonic_mean": 0.47}, "hole": {"density_of_states": 1.0, "harmonic_mean": 0.96}}}, "notes_on_the_results": {"notes_with_values_in_HSE06_unless_they_name_another_method": ["This C_Si–Ti_Si(-1) lies 0.82 eV above the lowest that was found at that charge, and so is metastable. The level between the two charges' lowest states is at 4.16 eV from the valence band's edge.", "In the search for starts C_Si–Ti_Si(-2) had another spin within 0.1 eV, so its spin is undecided.", "At the other charge's structure C_Si–Ti_Si(-2) has a lower electronic state than the one whose values are given: by 0.13 eV in HSE06 (net spin 0 μB), 0.30 eV in DD-r²SCAN (net spin 0 μB) and 0.65 eV in HISS (net spin 2 μB).", "In HISS an atom ended over 0.25 Å from its start, so the values are for another structure than HSE06's.", "In HISS the carrier changes its orbital on the defect between the minima. The curves keep to one orbital, so barriers beyond that change are less sure.", "In HISS an atom moves by over 0.6 Å, so one straight vibration describes the change only roughly."]}, "run_times": ["HSE06 relaxation and search for lower electronic states in our DFT code, 4 runs (168 atoms): 19 to 36 s each on one H100.", "HSE06 in our DFT code: both charges' relaxations, the points of both curves, and the searches for lower electronic states (168 atoms): 144 s on one H100.", "HSE06 relaxation of the perfect supercell, and band edges in the primitive cell, in our DFT code (168 atoms): 27 s on one H200.", "HSE06 electron–phonon couplings with the band edges in our DFT code (168 atoms): 109 s on one H100.", "DD-r²SCAN in our DFT code: both charges' relaxations, the points of both curves, and the searches for lower electronic states (168 atoms): 194 s on one H100.", "DD-r²SCAN relaxation of the perfect supercell, and band edges in the primitive cell, in our DFT code (168 atoms): 17 s on one H200.", "HISS in our DFT code: both charges' relaxations, the points of both curves, and the searches for lower electronic states (168 atoms): 286 s on one H100.", "HISS relaxation of the perfect supercell, and band edges in the primitive cell, in our DFT code (168 atoms): 37 s on one H200.", "r²SCAN in our DFT code: both charges' relaxations, the points of both curves, and the searches for lower electronic states (168 atoms): 762 s on 32 vCPUs (AMD EPYC 9755).", "r²SCAN relaxation of the perfect supercell, and band edges in the primitive cell, in our DFT code (168 atoms): 12 s on 32 vCPUs (AMD EPYC)."]}